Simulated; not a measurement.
{"step": "CH2CCHNCH2* → CH2CCHNCH* + H*", "face": "θ-CuAl₂(101)", "about": "Part of a network of reactions for the thermal atomic layer deposition of CuAl2 on itself. The slab was cut from the crystal at rev-vdW-DF2's lattice (a = 6.044, c = 4.870 Å), and is 6.3 Å thick, with its lowest 42% of atoms held and Al and Cu outermost. In rev-vdW-DF2 its surface energy is 20% above that of the lowest face that was tried, (001), at chemical potentials midway between those of the film's equilibria with its two neighbouring solids. In rev-vdW-DF2's tests of this slab with Cl, CO and an adatom, a finer k-mesh than the energies' moved an energy of adsorption by up to 0.03 eV (2.5%), a wider cell (where the site was the same) by 0.01 eV (1.1%), and more held layers by 0.11 eV (10.4%), where the percentages are of those energies' mean size. By rev-vdW-DF2's static energies this ending would take up more Al even at the film's Al-poor limit, so a lone fragment here binds to a face that would probably be partly covered. The film is taken to be this form of the crystal, though it may grow in another, or be amorphous.", "method": "Plane-wave PAW DFT in our DFT code. rev-vdW-DF2 made the structures and vibrations, from starts that learned potentials proposed, and r²SCAN+rVV10, optB88-vdW and RPBE are single points on those structures. optB88-vdW is close kin to rev-vdW-DF2, so their agreement shows little, and RPBE has no dispersion, so it binds large fragments too weakly. A star marks what is adsorbed. Each fragment is alone in its cell on a clean face, where a film that grows is crowded and rough. Energies are electronic, with no zero-point energy unless they say so. The slab is Al48Cu24, with its lowest 30 atoms held, in a cell of 1.41 nm² by 22.5 Å, with a dipole correction. Its k-mesh is 2×2 shifted for structures and 3×3 shifted for energies, which are extrapolated from a Gaussian smearing of 0.2 eV. Each energy had a search for lower electronic states. rev-vdW-DF2's also tested for a magnet, and the other methods have spin only where it found one. Wavenumbers are with the slab held still, so by the reduced mass the stretch of a bond to one of its atoms is too low, by up to about half where that atom is much the lighter. Reactants and products are each at their lowest found, and apart, from runs that aren't among those timed here. Free molecules and solids were relaxed in rev-vdW-DF2 too, in cells and meshes of their own, and each method has one cutoff for them and the slab. Atoms count as bonded within 1.22 times the sum of their covalent radii plus 0.1 Å, and hollows of different stacking aren't told apart.", "search": "The learned potential PET-MAD began 18 scans and 40 guesses with the bonds half made, and refined the lowest, which it also tried at 24 other places. Another learned potential climbed from 32 copies of the lowest tops. DFT tried 3 of the lowest paths, and a lower one may exist. Moves between sites and conformers are taken to be faster than the step. One calculator jumped between all these structures, which is the likely cause of any warning on its trajectory's energy.", "known_errors": ["Against 15 barriers of small molecules on Ru, Rh, Ir and NiAl, derived from measurements (three are those of functionals that match molecular beams, one of them RPBE), the mean absolute error was 0.41 eV (46% of the mean size) in rev-vdW-DF2, 0.50 (55%) in r²SCAN+rVV10, 0.35 (39%) in optB88-vdW and 0.16 (18%) in RPBE. On average rev-vdW-DF2 put the 7 from the gas 0.56 eV (77%) too low, the 5 splittings on the surface 0.29 eV (31%) too low and the 3 recombinations 0.28 eV (22%) too high. In rev-vdW-DF2, 29 differences between them of over 0.2 eV (0.87 on average) were 58% off, and 86% had the right sign. So rev-vdW-DF2 missed our pass mark (0.2 eV and 25%, with differences under 50% off and 85% right in sign). RPBE met it. Trends between faces are barely tested. No measured case had a halogen, a precursor or a large ligand, or was on Mo or a silicide.", "A random 162 steps were searched again on PET-MAD alone, about three times as hard and from another seed. In rev-vdW-DF2 its top was over 0.1 eV lower (about 14% of a typical barrier) in 24, and that much higher in 11. Only 10 of the lower ones were converged saddles that lead to the products, and those were at most 0.5 eV lower.", "As a test of the program alone, VASP made r²SCAN+rVV10 single points on the same structures for 1099 steps of smaller fragments without spin. Its barriers differed from our DFT code's by a mean 0.004 eV (0.6% of their mean size), and by at most 0.03."], "outcome": "The top is a saddle that was converged on DFT's forces, with a negative curvature along its mode. DFT relaxations from its two sides gave the structures before and after it. Those could stop at 0.05 eV/Å, so either may be a shelf and no true minimum.", "top_above_the_reactants_eV": {"rev-vdW-DF2": 1.08, "r²SCAN+rVV10": 1.09, "optB88-vdW": 1.15, "RPBE": 1.17, "range": "0.09 eV, 8% of their mean size (0.07 eV without RPBE)"}, "top_above_the_free_molecule_eV": {"rev-vdW-DF2": -1.62, "r²SCAN+rVV10": -1.87, "optB88-vdW": -1.6, "RPBE": -0.27, "range": "1.60 eV, 119% of their mean size (0.27 eV without RPBE)", "signs": "agree"}, "reaction_energy_eV": {"rev-vdW-DF2": 0.49, "r²SCAN+rVV10": 0.21, "optB88-vdW": 0.57, "RPBE": 0.49, "range": "0.36 eV, 82% of their mean size (0.36 eV without RPBE)", "signs": "agree"}, "rates": {"about": "By transition-state theory, at kT/h over the highest in free energy of the top and the two sides, with no tunnelling, diffusion or count of equivalent paths. Where two fragments meet, a constant is per site, and is to be multiplied by both coverages. The adsorbate's atoms vibrate harmonically on a rigid slab, with imaginary modes and those under 50 cm⁻¹ raised to that, which understates the entropy of what is loosely bound.", "°C": [200, 300, 400], "forward": {"rev-vdW-DF2_zero_point_change_to_the_top_eV": -0.18, "rev-vdW-DF2_prefactor_over_the_top_at_300_°C_per_s": "9.8e+12", "log10_rate_constant_per_s": {"rev-vdW-DF2": [3.4, 5.1, 6.3], "r²SCAN+rVV10": [3.2, 5.0, 6.3], "optB88-vdW": [2.6, 4.5, 5.8], "RPBE": [2.4, 4.3, 5.7], "range": [1.0, 0.8, 0.6], "range_without_RPBE": [0.8, 0.6, 0.5]}}, "backward": {"rev-vdW-DF2_zero_point_change_to_the_top_eV": -0.08, "rev-vdW-DF2_prefactor_over_the_top_at_300_°C_per_s": "8.8e+12", "log10_rate_constant_per_s": {"rev-vdW-DF2": [7.3, 8.4, 9.1], "r²SCAN+rVV10": [4.3, 5.9, 7.0], "optB88-vdW": [7.5, 8.5, 9.2], "RPBE": [6.5, 7.6, 8.5], "range": [3.2, 2.6, 2.2], "range_without_RPBE": [3.2, 2.6, 2.2]}}, "from_the_gas": {"about": "Of an ideal gas that is trapped at every collision, and then either leaves or takes this step, on 15 sites a nm².", "collisions_per_site_and_s_at_10_Pa": [9900.0, 9000.0, 8300.0], "log10_chance_per_collision": {"rev-vdW-DF2": [0.0, 0.0, 0.0], "r²SCAN+rVV10": [0.0, 0.0, 0.0], "optB88-vdW": [0.0, 0.0, 0.0], "RPBE": [-2.4, -3.0, -3.5], "range": [2.4, 3.0, 3.5], "range_without_RPBE": [0.0, 0.0, 0.0]}}}, "in_rev-vdW-DF2": {"apart": {"CH2CCHNCH2*": "C to 1 Al (×2); C to 1 Al and 1 Cu; N to 1 Al", "CH2CCHNCH*": "C to 1 Al and 1 Cu (×2); N to 1 Al; C to 1 Cu", "H*": "H to 1 Al and 1 Cu"}, "along_the_path": {"before": {"eV_against_the_top_on_the_structures_mesh": -1.08, "parting_C8–H10_Å": 1.1, "bonded": "C to 1 Al (×2); C to 1 Al and 1 Cu; N to 1 Al"}, "top": {"eV_against_the_top_on_the_structures_mesh": 0.0, "parting_C8–H10_Å": 1.71, "bonded": "C to 1 Al (×2); C to 1 Al and 1 Cu; N to 1 Al; H to 1 Al and 1 Cu"}, "after": {"eV_against_the_top_on_the_structures_mesh": -0.32, "parting_C8–H10_Å": 2.79, "bonded": "C to 1 Al (×2); C to 1 Al and 1 Cu; N to 1 Al; H to 1 Al and 1 Cu"}}, "at_the_top": {"bonds_to_the_slab_Å": {"C1–Al(s)": [2.05], "C4–Cu(s)": [1.99], "C4–Al(s)": [2.23], "N7–Al(s)": [1.92], "C8–Al(s)": [2.06], "H10–Cu(s)": [1.68], "H10–Al(s)": [2.02]}, "own_bonds_Å": {"C1–C4": 1.51, "C4–C5": 1.38, "C5–N7": 1.39, "N7–C8": 1.37}, "bader_charge_e": -2.66, "bader_charges_e": {"C1": -0.61, "C4": -0.56, "C5": 0.32, "N7": -1.43, "C8": -0.13}, "work_function_eV": {"clean": 4.6, "with_it": 4.24}, "d_band_centre_of_the_bonded_atoms_when_clean_eV": -3.3, "largest_move_of_a_slab_atom_Å": 0.66, "wavenumbers_cm-1": "877i 138 153 212 295 307 353 378 419 498 525 550 589 674 833 882 976 1003 1038 1086 1182 1207 1236 1301 1358 1431 2885 2932 2964 2976", "structure_Å": "C1 0.00 0.00 1.66; H2 -0.78 -0.41 2.33; H3 0.54 0.79 2.22; C4 0.89 -1.11 1.15; C5 2.04 -1.58 1.75; H6 2.48 -1.13 2.65; N7 2.71 -2.66 1.18; C8 4.04 -2.96 1.35; H9 4.48 -2.74 2.33; H10 4.83 -1.52 0.86; Al(s) -1.01 0.75 0.04; Al(s) 1.98 -0.32 -0.63; Cu(s) -0.03 -1.99 -0.38; Al(s) 1.74 -3.65 -0.14; Al(s) 4.84 -4.15 -0.14; Cu(s) 6.04 -1.81 -0.26; Al(s) 4.65 0.26 -0.08"}}, "notes": ["No barrier was sought between the gas and its adsorbed state."], "run_times": ["a search for a fragment's poses with the learned potential PET-MAD (82 atoms): 562 s on 16 vCPUs (AMD EPYC).", "a search for a step's saddles with the learned potential PET-MAD (82 atoms): 563 s on 16 vCPUs (AMD EPYC).", "rev-vdW-DF2 search for a saddle and its ends in our DFT code, with the learned potential PET-MAD choosing the steps, 2 runs (82 atoms): 947 to 3,968 s each on 16 vCPUs (Intel Xeon).", "rev-vdW-DF2 relaxation of a slab in our DFT code (72 atoms): 53 s on 16 vCPUs (Intel Xeon).", "rev-vdW-DF2 single point on a slab in our DFT code, with a search for lower electronic states, 3 runs (72 to 82 atoms): 18 to 276 s each on 16 vCPUs (AMD EPYC, Intel Xeon).", "r²SCAN+rVV10 single point on a slab in our DFT code, with a search for lower electronic states, 2 runs (72 to 82 atoms): 152 to 233 s each on 16 vCPUs (Intel Xeon).", "optB88-vdW single point on a slab in our DFT code, with a search for lower electronic states, 2 runs (72 to 82 atoms): 28 to 49 s each on 16 vCPUs (AMD EPYC).", "RPBE single point on a slab in our DFT code, with a search for lower electronic states, 2 runs (72 to 82 atoms): 21 to 31 s each on 16 vCPUs (AMD EPYC).", "searches for saddles and their ends with a learned potential, and not DFT (82 atoms): 26 s on one shared H100.", "rev-vdW-DF2 force constants of an adsorbate by finite differences in our DFT code, 2 runs (82 atoms): 540 to 1,230 s each on 16 vCPUs (AMD EPYC, Intel Xeon)."]}